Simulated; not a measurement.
{"formula": "CuSO4", "space_group": "P-1", "property": "refractive index and optical absorption", "method": {"name": "r²SCAN by independent particles, moved to HSE06's gap, without excitons, local fields, phonons or spin–orbit coupling", "program": "dft", "known_error": "We have no test on magnets, and in our tests on 54 other crystals with direct gaps over 1.2 eV, it missed the refractive index measured below the gap by 3% on average."}, "notes": ["The onsets share the error of HSE06's gap. In our tests on nine magnetic oxides of copper, HSE06's gap was always wider than the measured one, by 1.4 eV on average.", "The remaining notes are on the crystal's structure and ground state.", "r²SCAN can choose the wrong magnetic order, or give one to a crystal that really has none."], "caution": "Some of these results are doubtful; see the notes after them.", "values": {"refractive_index_at_long_wavelengths": 1.72, "electronic_permittivity": 2.96, "refractive_index_at_589_nm": 1.76, "refractive_index_at_589_nm_by_polarisation": {"at 28° from a": 1.69, "at 50° from b": 1.7, "at 36° from c": 1.87}, "birefringence_at_long_wavelengths": 0.146, "birefringence_at_589_nm": 0.178, "abbe_number": 25, "onset_of_direct_absorption_at_1_per_μm_eV": 4.04, "onset_above_band_gap_eV": 0.18, "onset_of_direct_absorption_at_10_per_μm_eV": 4.11, "direct_absorption_at_589_nm_per_μm": 0, "efficiency_of_an_ideal_solar_cell_0.5_μm_thick_by_direct_absorption_percent": 0.0}, "measured": ["Measured on CuSO4 (orthorhombic): refractive index 1.739 (single value listed).", "Measured on CuSO4 (hydrocyanite, orthorhombic): refractive index 1.733 (at 589 nm, single value listed)."], "structure": {"cell": {"a": 4.64, "b": 4.805, "c": 7.391, "alpha": 69.92, "beta": 84.8, "gamma": 75.14}, "sites": [["Cu", "1a", 0, 0, 0], ["Cu", "1h", 0.5, 0.5, 0.5], ["S", "2i", 0.0871, 0.341, 0.2671], ["O", "2i", 0.1627, 0.0533, 0.219], ["O", "2i", 0.1912, 0.5784, 0.1068], ["O", "2i", 0.2386, 0.5613, 0.7093], ["O", "2i", 0.2439, 0.2749, 0.4477]], "relaxed_in": "r²SCAN", "starting_structure": "a calculated one from the Alexandria database"}, "ground_state": {"method": "r²SCAN", "program": "dft", "energy_above_hull_meV_per_atom": 18, "magnetic_order": "antiferromagnetic"}, "notes_on_the_results": {"notes": ["Every transition is moved up by 2.32 eV, which makes the least direct gap 3.88 eV, as in HSE06. That is also its band gap, to within 0.02 eV.", "The transition across r²SCAN's least direct gap is forbidden or nearly so: its Kane energy 2|p|²/m is under 0.01 eV. No transition at that point up to 3.0 eV higher has a mean Kane energy of 1 eV.", "Some polarisation reaches 1 per μm at 4.01 eV, and at 4.33 eV all of them do, a spread of 0.31 eV. The first polarisation lies at 40° from c and the last at 52° from b, 89° apart.", "Up to 11 eV, the mean ε₂, smoothed by 0.1 eV, has peaks of 1.6 at 4.3 eV, 2.4 at 4.9 eV, 1.0 at 7.0 eV and 0.58 at 8.1 eV.", "The shift exceeds the gap that it corrects, so the strength of the absorption near the edge is uncertain. Where that absorption is strong, the index is uncertain too, even at long wavelengths. In a magnet one shift for all transitions is crude, and those within an ion's own shell, which colour many such crystals, are missing. Local fields, which are strong in a molecule or a molecular ion, would lower the index most along its bonds, and can halve the birefringence.", "The remaining notes are on the crystal's structure and ground state.", "The crystal lies 18 meV per atom above another structure of this formula, a measured one (COD 9009830) in space group Pnma.", "Without a U, the gap in r²SCAN of a compound with moments on an open d shell can be several times too narrow."]}, "run_times": {"this_property": ["HSE06 single point (24 atoms, 32 k-points, spin-polarised): 44 s on 16 vCPUs (AMD EPYC).", "r²SCAN single point with independent-particle optics (24 atoms, 160 k-points, 165 bands, k·p interpolation between the k-points, spin-polarised): 90 s on 16 vCPUs (AMD EPYC).", "r²SCAN single point with independent-particle optics (24 atoms, 160 k-points, 1 k-point for the optics, 34 empty bands, spin-polarised): 52 s on 16 vCPUs (AMD EPYC).", "Together these used 50 vCPU-minutes."]}}